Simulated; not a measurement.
{"formula": "Sc2Zn", "space_group": "Pnma", "property": "electric field gradients and quadrupole couplings", "method": {"name": "r²SCAN", "program": "dft", "known_error": "In our tests on 74 crystals, 83 quadrupole couplings of various elements lay typically 10% from the measured ones, and within 25% four times in five, though small ones can be far off."}, "notes": ["The gradients are for atoms at rest. Vzz is the tensor's principal value of largest size. A coupling is the size of eQVzz/h, for the isotope's tabulated quadrupole moment Q (Stone, IAEA, INDC(NDS)-0833, 2021). A site's number counts its element's sites in the structure's order."], "caution": "Some of these results are doubtful; see the notes after them.", "values": {"sites": {"Sc1": {"Vzz_1e21_V_per_m2": -1.5, "asymmetry": 0.26, "Vzz_axis": "at 68° to its shortest bond (to Zn)", "isotope": "45Sc", "quadrupole_coupling_size_MHz": 7.97, "highest_NQR_line_MHz": 1.7}, "Sc2": {"Vzz_1e21_V_per_m2": 1.12, "asymmetry": 0.37, "Vzz_axis": "along a (towards a neighbouring Zn)", "isotope": "45Sc", "quadrupole_coupling_size_MHz": 5.97, "highest_NQR_line_MHz": 1.26}, "Zn": {"Vzz_1e21_V_per_m2": -2.74, "asymmetry": 0.89, "isotope": "67Zn", "quadrupole_coupling_size_MHz": 8.07, "highest_NQR_line_MHz": 2.17}}}, "structure": {"cell": {"a": 6.232, "b": 4.696, "c": 8.38}, "sites": [["Sc", "4c", 0.0178, 0.25, 0.2004], ["Sc", "4c", 0.1778, 0.25, 0.5746], ["Zn", "4c", 0.2297, 0.25, 0.9012]], "relaxed_in": "r²SCAN", "starting_structure": "a calculated one from the Open Quantum Materials Database"}, "ground_state": {"method": "r²SCAN", "program": "dft", "energy_above_hull_meV_per_atom": 0, "magnetic_order": "none"}, "notes_on_the_results": {"notes": ["At Zn, a coarser mesh of k-points may change the gradient by up to a quarter, or by 0.04 × 10²¹ V/m² where it is small.", "Where the asymmetry is near 1, Vzz's sign and axis say little."]}, "run_times": {"this_property": ["r²SCAN single point with electric field gradients, 2 runs (12 atoms): 10 s (360 k-points) and 14 s (768 k-points) on 16 vCPUs (AMD EPYC)."]}}